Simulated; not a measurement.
{"material": "amorphous Si₇₂La₂₈ oxynitride with 69% N", "family": "silicate glasses and oxynitrides", "design": {"base": "Si", "second": "La", "second_percent": 28, "third": null, "third_percent": 0, "fourth": null, "fourth_percent": 0, "nitrogen": 69}, "nominal_atomic_percent": {"La": 11.75, "N": 40.04, "O": 17.99, "Si": 30.22}, "method": "One cell of this glass, which learned potentials quenched from the melt and DFT then relaxed. One cell's values scatter about the glass's. Springs kept the hot anions from pairing. So fast a quench leaves more disorder than a real glass has, and the composition may really crystallise or unmix. VASP then calculated the cells in r²SCAN+rVV10 at one k-point, without spin. A cell counts as relaxed if no force is over 0.15 eV/Å. A learned potential proposes how the ions follow a strain or a field, and directions in which it slides are pinned. That can leave one cell's modulus a fifth too high. The moduli are Voigt's averages, an upper bound. Neighbours are counted within 1.32 times the cation's usual distance to its three nearest anions, and their means are over the cations. The mean bond length averages each kind of bond's median. The formation energy is from the elements' crystals and molecules, whose runs had their own cutoff and k-meshes, with no correction. The electrons' responses are plain r²SCAN's. The spectrum is of independent electrons on a finer mesh, with the empty bands raised by HSE06's shift. Tauc's line is fitted where α is 30,000 to 200,000 per cm, and no gap is given where it ends well below the cells' lowest transitions. The index is at 633 nm, from ε∞ in a finite field, with that spectrum's dispersion.", "check_against_measurements": {"summary": "Against measurements on dense films and bulk glasses of oxides and oxynitrides, this method's mean error, and its root-mean-square error in a change, were: density 1% low and 5% (45 cases); Young's modulus 18% low and 21% (29 cases); index 1% high and 3% (34 cases); dielectric constant κ 3% low and 37% (76 cases); Tauc gap 13% low and 23% (31 cases, and 1 with no value). Over amorphous materials of all sorts, they were 1% high and 2% for 50 bond lengths, and 1% high and 13% for 53 coordination numbers. No formation energy or thermal conductivity was compared.", "properties": {"density": {"bar": "met", "least_change_taken_as_resolved": "12%"}, "Young's modulus": {"bar": "missed, with an error in a change of 21% (23% among films), against a bar of 11% and 64% for predicting no change", "least_change_taken_as_resolved": "26%"}, "refractive index": {"bar": "missed, with an error in a change of 4.1% among films, against a bar of 3.5% and 19% for predicting no change", "least_change_taken_as_resolved": "7%"}, "dielectric constant κ": {"bar": "missed, with an error in a change of 37% (45% among films), against a bar of 15% and 90% for predicting no change", "least_change_taken_as_resolved": "57%"}, "Tauc gap": {"bar": "missed, with an error in a change of 23%, against a bar of 9% and 39% for predicting no change", "least_change_taken_as_resolved": "26%"}, "mean bond length": {"bar": "missed, with an error in a change of 2.7% among films, against a bar of 2% and 22% for predicting no change", "least_change_taken_as_resolved": "4%"}, "mean coordination number": {"bar": "missed, with an error in a change of 13% (15% among films), against a bar of 10% and 69% for predicting no change", "least_change_taken_as_resolved": "17%"}}}, "atoms_in_the_cell": {"La": 12, "N": 40, "O": 18, "Si": 30}, "density_g_per_cm3": 4.11, "youngs_modulus_gpa": 113.687, "mean_coordination": 4.762, "mean_bond_length_angstrom": 2.051, "formation_energy_ev_per_atom": -1.87, "static_dielectric_constant": 14.018, "refractive_index": 2.035, "tauc_gap_ev": 4.24, "bulk_modulus_gpa": 102.687, "shear_modulus_gpa": 43.211, "electronic_dielectric_constant": 4.004, "hse06_gap_between_levels_at_gamma_ev": 4.029, "failures": [], "structure_from_the_learned_potential": {"cubic_cell_side_angstrom": 11.084, "positions_angstrom": {"La": [[1.548, 6.313, 6.025], [9.166, 5.717, 0.555], [9.793, 3.699, 7.758], [7.492, 7.686, 5.95], [3.47, 4.451, 9.394], [2.697, 0.3, 9.89], [8.006, 0.553, 5.896], [4.963, 1.725, 4.181], [4.058, 8.052, 8.864], [0.477, 9.65, 7.315], [3.352, 5.755, 2.457], [3.859, 9.367, 4.887]], "N": [[7.013, 7.42, 0.953], [10.226, 3.466, 0.38], [10.904, 6.072, 7.692], [5.688, 5.985, 9.749], [7.022, 3.783, 10.702], [3.801, 2.495, 7.801], [1.384, 0.85, 7.266], [8.613, 9.631, 4.47], [6.539, 3.841, 7.866], [0.788, 4.06, 9.155], [6.002, 1.145, 6.824], [6.058, 5.823, 5.963], [8.517, 5.515, 9.138], [11.016, 9.739, 2.69], [1.047, 8.872, 0.655], [6.631, 3.264, 4.943], [6.387, 8.118, 3.591], [4.314, 3.632, 0.453], [9.869, 10.349, 8.995], [1.824, 2.468, 5.413], [1.625, 4.985, 4.004], [10.303, 6.362, 4.377], [1.691, 3.38, 0.639], [3.244, 3.099, 2.951], [7.634, 5.629, 3.393], [1.88, 9.15, 9.191], [5.628, 5.627, 1.627], [7.595, 10.113, 1.836], [10.755, 6.934, 10.039], [0.5, 1.353, 10.022], [6.099, 1.435, 9.355], [10.989, 10.933, 5.203], [9.428, 8.255, 0.853], [2.142, 6.5, 9.814], [0.407, 2.744, 3.047], [7.297, 10.088, 7.698], [9.026, 3.71, 3.537], [9.268, 0.889, 3.14], [8.884, 1.875, 9.34], [8.541, 4.999, 6.056]], "O": [[3.273, 1.113, 0.887], [5.071, 8.082, 6.532], [9.819, 11.002, 0.546], [4.634, 10.349, 8.613], [2.053, 8.485, 6.055], [8.904, 8.066, 8.112], [6.234, 10.795, 4.168], [3.784, 6.669, 4.674], [1.366, 7.321, 2.93], [3.606, 0.563, 5.673], [2.801, 9.442, 2.894], [6.443, 3.202, 2.29], [7.55, 9.322, 10.22], [10.215, 2.25, 5.468], [3.596, 6.021, 7.268], [7.695, 1.442, 0.678], [0.115, 5.32, 1.882], [4.301, 7.66, 0.222]], "Si": [[8.551, 0.445, 1.594], [6.903, 4.432, 6.208], [5.551, 2.356, 7.924], [0.482, 2.979, 10.466], [10.048, 10.432, 3.902], [6.921, 4.881, 9.302], [6.011, 0.033, 8.193], [1.233, 7.984, 10.244], [2.816, 1.632, 6.669], [5.862, 3.995, 0.931], [7.459, 2.095, 10.25], [5.604, 6.743, 0.2], [9.642, 6.714, 8.689], [1.829, 3.282, 3.908], [0.433, 6.013, 3.328], [7.188, 9.629, 3.452], [8.414, 9.544, 8.835], [3.15, 2.671, 1.257], [9.989, 2.357, 3.751], [0.714, 5.758, 9.202], [0.28, 3.655, 1.588], [10.047, 0.714, 9.827], [7.891, 8.841, 0.671], [6.69, 6.794, 2.571], [0.561, 1.277, 5.807], [9.065, 5.259, 4.452], [7.31, 3.887, 3.5], [1.414, 8.906, 2.369], [4.615, 6.541, 6.08], [10.533, 9.448, 1.053]]}}, "structure_relaxed_by_dft": {"cubic_cell_side_angstrom": 11.07, "positions_angstrom": {"La": [[1.588, 6.274, 6.022], [9.126, 5.737, 0.559], [9.801, 3.681, 7.747], [7.526, 7.678, 5.932], [3.477, 4.445, 9.38], [2.698, 0.281, 9.884], [8.008, 0.588, 5.872], [4.927, 1.726, 4.244], [4.026, 8.026, 8.818], [0.479, 9.603, 7.315], [3.32, 5.728, 2.354], [3.895, 9.323, 4.857]], "N": [[6.965, 7.442, 0.962], [10.22, 3.505, 0.349], [10.895, 6.077, 7.669], [5.682, 5.998, 9.74], [7.002, 3.777, 10.682], [3.788, 2.499, 7.794], [1.357, 0.852, 7.269], [8.573, 9.63, 4.476], [6.53, 3.837, 7.87], [0.803, 4.06, 9.119], [5.982, 1.148, 6.807], [6.094, 5.817, 5.966], [8.505, 5.526, 9.13], [10.979, 9.712, 2.693], [1.039, 8.845, 0.668], [6.624, 3.257, 4.947], [6.363, 8.114, 3.602], [4.305, 3.645, 0.462], [9.863, 10.352, 8.973], [1.823, 2.457, 5.399], [1.621, 4.982, 3.975], [10.287, 6.374, 4.387], [1.696, 3.401, 0.646], [3.247, 3.086, 2.954], [7.635, 5.622, 3.377], [1.874, 9.138, 9.196], [5.632, 5.611, 1.633], [7.588, 10.104, 1.836], [10.751, 6.928, 10.022], [0.509, 1.364, 10.02], [6.091, 1.423, 9.341], [10.938, 10.916, 5.217], [9.399, 8.237, 0.824], [2.147, 6.488, 9.8], [0.406, 2.738, 3.029], [7.292, 10.077, 7.662], [9.011, 3.694, 3.546], [9.252, 0.885, 3.137], [8.875, 1.891, 9.306], [8.555, 4.971, 6.062]], "O": [[3.264, 1.117, 0.866], [5.083, 8.061, 6.531], [9.811, 10.979, 0.55], [4.627, 10.317, 8.595], [2.104, 8.452, 6.118], [8.925, 8.074, 8.09], [6.187, 10.785, 4.148], [3.799, 6.645, 4.66], [1.377, 7.325, 2.937], [3.587, 0.521, 5.709], [2.787, 9.471, 2.898], [6.437, 3.187, 2.293], [7.542, 9.325, 10.192], [10.209, 2.255, 5.465], [3.628, 5.975, 7.258], [7.707, 1.44, 0.656], [0.081, 5.331, 1.893], [4.225, 7.584, 0.269]], "Si": [[8.544, 0.444, 1.589], [6.916, 4.416, 6.213], [5.542, 2.352, 7.918], [0.493, 2.996, 10.444], [10.015, 10.412, 3.904], [6.915, 4.886, 9.29], [6.001, 0.023, 8.167], [1.228, 7.961, 10.244], [2.795, 1.622, 6.676], [5.859, 3.987, 0.938], [7.447, 2.094, 10.222], [5.576, 6.73, 0.214], [9.636, 6.707, 8.675], [1.827, 3.281, 3.895], [0.431, 6.024, 3.334], [7.157, 9.624, 3.447], [8.407, 9.55, 8.806], [3.15, 2.669, 1.266], [9.982, 2.347, 3.737], [0.722, 5.755, 9.178], [0.268, 3.669, 1.582], [10.047, 0.735, 9.788], [7.865, 8.843, 0.662], [6.668, 6.789, 2.584], [0.556, 1.268, 5.803], [9.063, 5.25, 4.453], [7.302, 3.876, 3.502], [1.408, 8.908, 2.373], [4.64, 6.516, 6.062], [10.512, 9.423, 1.051]]}}, "run_times": ["melt and quench on the learned potential PET-MAD-S 1.6 (with VASP's single points, to correct its pressure), 6 runs (98 to 100 atoms): 6,746 to 7,704 s each on 4 vCPUs (AMD EPYC).", "r²SCAN+rVV10 relaxation in VASP, 6 runs (98 to 100 atoms): 298 to 1,085 s each on 16 vCPUs (AMD EPYC, Intel Xeon).", "r²SCAN response to a field in VASP, 4 runs (98 to 100 atoms): 1,484 to 2,953 s each on 16 vCPUs (AMD EPYC, Intel Xeon).", "r²SCAN+rVV10 force constants in VASP, 4 runs (98 to 100 atoms): 539 to 1,077 s each on 16 vCPUs (AMD EPYC).", "r²SCAN+rVV10 elastic constants in VASP, 6 runs (98 to 100 atoms): 938 to 1,496 s each on 16 vCPUs (AMD EPYC).", "HSE06 levels in VASP, 4 runs (98 to 100 atoms): 151 to 305 s each on 16 vCPUs (AMD EPYC, Intel Xeon).", "r²SCAN optical spectrum in VASP, 4 runs (98 to 100 atoms): 775 to 886 s each on 16 vCPUs (AMD EPYC).", "r²SCAN response to a field in VASP (again, by damped steps, as the Born charges had missed their sum rule) (100 atoms): 3,096 s on 16 vCPUs (AMD EPYC)."]}